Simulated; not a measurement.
{"formula": "Mn5Pd6Ag", "space_group": "Immm", "property": "relaxed structure and formation energy", "method": {"name": "r²SCAN", "program": "dft", "known_error": "On magnetic metals in our tests, it missed measured formation enthalpies by 0.08 eV per atom and volumes by 2% on average. Its competing phases and elements may have used any of our builds. Put on one zero, their energies agreed within 0.13 meV per atom in nine of ten, but about one magnetic run in fifty ended in another state."}, "notes": ["A learned potential took the relaxation's first steps, and DFT finished it. No distortion of lower symmetry was looked for, except any that an order of spins or orbitals brings, so the crystal may be unstable against one.", "The hull is built from a list of measured and predicted phases of these elements, in the same method. Most of those were relaxed by a learned potential and then loosely by DFT, which in a few left the potential's cell as it was.", "In our tests the cohesive energies of 22 transition metals missed by 0.4 eV per atom on average, and a compound carries its elements' errors in proportion.", "The states at the Fermi level are averaged over about 0.1 eV.", "A label such as Mn1 counts that element's sites, in the structure's order.", "The formation energy is relative to antiferromagnetic δ-Mn (lower in r²SCAN than its usual form), fcc Pd (ferromagnetic in r²SCAN, unlike the real metal; the moments lower that metal by about 10 meV per Pd atom) and fcc Ag.", "Our list of phases has no other structure of this formula, so none was compared.", "r²SCAN can give a metal moments that are too large, or that the real one lacks, and can choose the wrong order.", "r²SCAN's large moments on Mn made several metals' volumes over 5% too large in our tests."], "values": {"formation_energy_eV_per_atom": -0.482, "energy_above_hull_meV_per_atom": 2, "cohesive_energy_eV_per_atom": 4.12, "band_gap_eV": 0.0, "states_at_fermi_level_per_eV_per_atom": 0.18, "unenhanced_sommerfeld_coefficient_mJ_per_K2_per_mol_of_atoms": 0.42, "density_g_per_cm3": 9.44, "volume_Å3_per_atom": 14.97, "magnetic_order": "antiferromagnetic", "kind_of_order_is_decided_in_this_method": true, "net_moment_μB_per_formula_unit": 0.0, "dimensions_of_bonding": 3, "is_polar": false, "nearest_neighbours_Å": {"Mn–Pd": 2.66, "Pd–Ag": 2.78}, "neighbours": {"Mn1": "8 Pd (4 at 2.66 and 4 at 2.71 Å) and 4 Mn at 2.89 Å [cuboctahedron]", "Mn2": "8 Pd (2 at 2.69, 4 at 2.76 and 2 at 2.77 Å), 2 Ag at 2.85 Å and 2 Mn at 2.87 Å [cuboctahedron]", "Mn3": "8 Pd (6 at 2.69 and 2 at 2.71 Å) and 4 Mn (2 at 2.87 and 2 at 2.89 Å) [cuboctahedron]", "Pd1": "6 Mn (2 at 2.66, 2 at 2.69 and 2 at 2.77 Å), 2 Ag at 2.79 Å and 4 Pd at 2.89 Å [cuboctahedron]", "Pd2": "7 Mn (3 at 2.69, 2 at 2.71 and 2 at 2.76 Å), 1 Ag at 2.78 Å and 4 Pd (2 at 2.83 and 2 at 2.89 Å) [cuboctahedron]", "Ag": "8 Pd (4 at 2.78 and 4 at 2.79 Å) and 4 Mn at 2.85 Å [cuboctahedron]"}, "lowest_mixture_of_other_formulas": [{"formula": "Mn7Pd9", "space_group": "I4/mmm", "share_of_atoms": 0.667, "formation_energy_eV_per_atom": -0.521, "structure_is_from": "the Materials Project"}, {"formula": "MnPd", "space_group": "P4/mmm", "share_of_atoms": 0.25, "formation_energy_eV_per_atom": -0.544, "structure_is_from": "the Materials Project"}, {"formula": "Ag", "share_of_atoms": 0.083}], "energy_above_that_mixture_meV_per_atom": 2}, "structure": {"cell": {"a": 4.057, "b": 7.282, "c": 12.163}, "sites": [["Mn", "2a", 0, 0, 0], ["Mn", "4i", 0, 0, 0.3359], ["Mn", "4j", 0.5, 0, 0.1693], ["Pd", "4h", 0, 0.2628, 0.5], ["Pd", "8l", 0, 0.2433, 0.169], ["Ag", "2d", 0.5, 0, 0.5]], "relaxed_in": "r²SCAN", "before_relaxation": {"source": "a calculated one from the Alexandria database", "space_group": "Immm", "cell": {"a": 4.25, "b": 6.866, "c": 12.67}, "sites": [["Mn", "2a", 0, 0, 0], ["Mn", "4i", 0, 0, 0.342], ["Mn", "4j", 0.5, 0, 0.1725], ["Pd", "4h", 0, 0.2712, 0.5], ["Pd", "8l", 0, 0.2378, 0.1701], ["Ag", "2d", 0.5, 0, 0.5]]}}, "run_times": {"relaxation_and_ground_state": ["The learned potential PET-OMat, first guess at the structure, which DFT may not use (12 atoms): 10 s on 4 vCPUs (AMD EPYC).", "r²SCAN single point (12 atoms, 48 k-points, spin-polarised): 22 s on 4 vCPUs (Intel Xeon).", "r²SCAN single point, 37 runs (spin-polarised): from 10 s (12 atoms, 240 k-points, light settings) to 2.1 min (24 atoms, 180 k-points, light settings) on 16 vCPUs, summing to 23 min.", "r²SCAN relaxation, 4 runs (spin-polarised): from 33 s (12 atoms, 243 k-points, 5 steps) to 70 s (12 atoms, 480 k-points, 5 steps) on 16 vCPUs (Intel Xeon), summing to 3.8 min.", "r²SCAN single point with band energies (24 atoms, 240 k-points, bands at 120 k-points, spin-polarised): 1.8 min on 16 vCPUs (Intel Xeon).", "Together these used 7.6 vCPU-hours."]}}